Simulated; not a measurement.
{"formula": "Yb2Ru2O7", "space_group": "Fd-3m", "property": "electronic permittivity and Born charges", "method": {"name": "HSE06 perturbation theory, with the ions held, on the structure from r²SCAN, in its magnetic order and averaged over that order's domains", "program": "dft", "known_error": "In our tests of HSE06 on 15 magnetic insulators, beside four in which it gave no value or didn't finish, the electronic permittivity was typically 6% from the measured one, and no crystal's mean error was much over 10%, except in two compounds of Eu, whose values were 20 and 51% too high, but no tested crystal had a moment on a 4d or 5d metal."}, "notes": ["HSE06, or a U, can also open a gap in a crystal that is really a metal, and an insulator's response then doesn't apply to it.", "The indices and the reflectance, at normal incidence, hold well below the gap and above the vibrations, and the polarisability is by Clausius and Mossotti's relation.", "Tensors have x along a and y in the plane of a and b, and a Born tensor is that of the atom at its site's listed position, with a row for each direction of the field. An element's sites are numbered in the structure's order.", "The structure's stability wasn't tested in HSE06.", "The remaining notes are on the crystal's structure and ground state.", "r²SCAN binds trivalent Yb too weakly, by about 0.6 eV for each Yb atom beyond its usual error, and divalent YbCl₂ by 0.4, in our tests against measurement. It also puts Yb's filled 4f levels too high, which narrows the gap of a compound of divalent Yb or closes it.", "The magnetic orders were compared without spin–orbit coupling, which is strong on Ru, and can change which is lowest.", "r²SCAN can give a metal moments that are too large, or that the real one lacks, and can choose the wrong order."], "caution": "Some of these results are doubtful; see the notes after them.", "structure": {"origin_choice": 2, "cell": {"a": 10.084}, "sites": [["Yb", "16c", 0, 0, 0], ["Ru", "16d", 0.5, 0.5, 0.5], ["O", "8a", 0.125, 0.125, 0.125], ["O", "48f", 0.4139, 0.125, 0.125]], "relaxed_in": "r²SCAN", "starting_structure": "a calculated one from the Materials Project"}, "values": {"electronic_permittivity": 6.2, "refractive_index": 2.49, "principal_refractive_indices": [2.491, 2.491, 2.491], "birefringence": 0.0, "reflectance_below_the_gap": 0.182, "electronic_polarisability_Å3_per_formula_unit": 19.4, "electronic_permittivity_tensor": [[6.2, 0, 0], [0, 6.2, 0], [0, 0, 6.2]], "born_charges_e": [{"site": "Yb", "mean": 3.79, "tensor": [[3.79, 0.02, 0.02], [0.02, 3.79, 0.02], [0.02, 0.02, 3.79]]}, {"site": "Ru", "mean": 5.02, "tensor": [[5.02, -0.6, -0.6], [-0.6, 5.02, -0.6], [-0.6, -0.6, 5.02]]}, {"site": "O1", "mean": -2.54}, {"site": "O2", "mean": -2.51, "tensor": [[-1.79, 0, 0], [0, -2.87, -1.3], [0, -1.3, -2.87]]}]}, "ground_state": {"method": "r²SCAN", "program": "dft", "energy_above_hull_meV_per_atom": 0, "magnetic_order": "antiferromagnetic", "kind_of_order_is_decided_in_this_method": false}, "notes_on_the_results": {"notes": ["The crystal has no gap in r²SCAN, and a separate run found one of 1.47 eV in HSE06. That gap is without spin–orbit coupling, which could narrow or close it.", "Where the gap without exact exchange is narrow or closed, as it is here, HSE06's electronic permittivity can be far off.", "The remaining notes are on the crystal's structure and ground state.", "The magnetic order is undecided, since the lowest states are too close to rank with confidence.", "The magnetic order is in doubt, since the runs that ranked the orders may have filled the orbitals differently.", "In its magnetic order, a distortion shifts atoms by up to 0.02 Å, which is averaged out in the structure that is given.", "With an open 4f shell on Yb, the crystal may really have a gap: in our tests r²SCAN left none in NaYbS₂, to which HSE06 gave 2.2 eV."]}, "run_times": {"this_property": ["HSE06 single point (22 atoms, 3×3×3 k-mesh, spin-polarised): 5.4 min on 16 vCPUs (AMD EPYC).", "HSE06 DFPT permittivity and Born charges with their ground state (22 atoms, 3×3×3 k-mesh, 4×4×4 k-mesh for the field's response in a reduced basis, 2×2×2 k-mesh for the exact exchange in that response, spin-polarised): 34 min on 32 vCPUs (AMD EPYC).", "Together these used 20 vCPU-hours."]}}